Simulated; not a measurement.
{"formula": "WMoSe4", "space_group": "P-6m2", "property": "lattice thermal conductivity", "of": {"temperature_K": 600}, "method": {"name": "the phonons' Boltzmann equation with three-phonon, four-phonon and isotope scattering, and wave-like tunnelling between branches, on forces from r²SCAN+rVV10", "program": "The DFT code, phono3py 4.13 and FourPhonon 1.3, with our own scripts for the force constants", "known_error": "In our test of r²SCAN+rVV10 near 300 K on 14 crystals of layers or chains, and none of molecules, it was typically a factor of 1.4 from the measured value, and mostly too high."}, "notes": ["W and Mo are ordered here on sites with like surroundings, over which a real sample may mix them at random. The conductivity is the ordered model's. Scattering by disorder is left out, so the disordered alloy's may be several times lower, above all where it mixes unlike masses.", "The conductivity is a mean over directions, for the perfect lattice as it is at 0 K, whether or not that survives to this temperature.", "The force constants were fitted to the forces in 124 randomly displaced supercells, with Born charges found by perturbation theory with r²SCAN.", "Across weak bonds the value is the least sure: in three layered crystals, other random supercells moved it by 11 to 24%, and the ratio of the best direction to the worst by up to 37%.", "The strongest bonds set the cubic forces' share, which says little of a loosely held atom.", "The carriers' medians are weighted by the heat that each mode carries, and that of the free path needn't be the product of the other two. These medians follow whichever modes still carry the heat, so more scattering can raise them.", "The carriers' speed along a direction is only its part that way, and the figures that name no direction are of the mean.", "Branches are counted from the lowest at each wavevector.", "The phonons' mesh has 2,205 wavevectors, and a listed mode's share of the heat is that of all its equivalent wavevectors together. The modes nearest Γ also stand for the longer waves that the mesh misses, so their shares, and those of the lowest frequencies, depend on the mesh.", "The grains' walls are taken to scatter every phonon.", "Wavevectors q are in the reciprocal axes of the conventional cell.", "The values leave out spin–orbit coupling."], "caution": "The crystal's structure or ground state is in some doubt; see the notes after the results.", "structure": {"cell": {"a": 3.302, "c": 13.122}, "sites": [["W", "1a", 0, 0, 0], ["Mo", "1d", "1/3", "2/3", 0.5], ["Se", "2g", 0, 0, 0.3736], ["Se", "2h", "1/3", "2/3", 0.1269]], "relaxed_in": "r²SCAN+rVV10", "starting_structure": "a calculated one from the Alexandria database"}, "values": {"conductivity_W_per_m_K": 17, "conductivity_by_axis_W_per_m_K": {"a": 25, "b": 25, "c": 0.86}, "isotopically_pure_conductivity_W_per_m_K": 18, "conductivity_in_100_nm_grains_W_per_m_K": 9.8, "lattice_thermal_diffusivity_mm2_per_s": 8.7, "isochoric_heat_capacity_MJ_per_m3_K": 1.96, "heat_carriers": {"median_free_path_nm": 64, "median_speed_km_per_s": 2.7, "median_lifetime_ps": 20, "percent_of_heat_capacity_that_carries_half_the_heat": 3.6}, "heat_carriers_along_the_best_direction": {"median_speed_km_per_s": 2.4, "median_lifetime_ps": 20, "percent_of_heat_capacity_that_carries_half_the_heat": 2.2}, "heat_carriers_along_the_worst_direction": {"median_speed_km_per_s": 1.3, "median_lifetime_ps": 49, "percent_of_heat_capacity_that_carries_half_the_heat": 0.08}, "frequency_below_which_heat_is_carried_cm-1": {"50%": 67, "90%": 119}, "percent_of_heat_by_frequency_cm-1": {"0 to 20": 4, "20 to 40": 19, "40 to 60": 21, "60 to 80": 17, "80 to 100": 17, "100 to 120": 13, "120 to 140": 5, "over 140": 4}, "percent_of_heat_by_branch": {"1": 17, "2": 16, "3": 18, "4": 12, "5": 20, "6": 14, "7 to 18": 3}, "modes_that_carry_the_most_heat": [{"branch": 3, "at": "q = (1/21, 0, 1/5)", "equivalent_wavevectors": 12, "frequency_cm-1": 28, "speed_km_per_s": 4.4, "lifetime_ps": 90, "percent_of_heat": 3.0}, {"branch": 3, "at": "q = (1/21, 0, 0)", "equivalent_wavevectors": 6, "frequency_cm-1": 27, "speed_km_per_s": 4.6, "lifetime_ps": 110, "percent_of_heat": 2.3}, {"branch": 5, "at": "q = (2/21, 1/21, 1/5)", "equivalent_wavevectors": 24, "frequency_cm-1": 66, "speed_km_per_s": 3.9, "lifetime_ps": 26, "percent_of_heat": 1.2}, {"branch": 5, "at": "q = (2/21, 1/21, 2/5)", "equivalent_wavevectors": 24, "frequency_cm-1": 66, "speed_km_per_s": 3.8, "lifetime_ps": 26, "percent_of_heat": 1.2}, {"branch": 5, "at": "q = (2/21, 0, 1/5)", "equivalent_wavevectors": 12, "frequency_cm-1": 52, "speed_km_per_s": 4.2, "lifetime_ps": 41, "percent_of_heat": 1.1}, {"branch": 2, "at": "q = (1/21, 0, 1/5)", "equivalent_wavevectors": 12, "frequency_cm-1": 18, "speed_km_per_s": 2.8, "lifetime_ps": 72, "percent_of_heat": 1.0}, {"branch": 5, "at": "q = (2/21, 0, 2/5)", "equivalent_wavevectors": 12, "frequency_cm-1": 52, "speed_km_per_s": 4.1, "lifetime_ps": 39, "percent_of_heat": 1.0}, {"branch": 6, "at": "q = (1/21, 1/21, 2/5)", "equivalent_wavevectors": 12, "frequency_cm-1": 52, "speed_km_per_s": 4.5, "lifetime_ps": 32, "percent_of_heat": 1.0}], "heat_capacity_weighted_anharmonic_linewidth_percent_of_frequency": 0.58, "cubic_forces_at_classical_thermal_displacements_percent_of_harmonic": 18, "four_phonon_percent_of_heat_carrying_phonons_scattering": 4, "tunnelling_percent_of_conductivity": 0}, "ground_state": {"method": "r²SCAN+rVV10", "program": "dft", "energy_above_hull_meV_per_atom": 1, "magnetic_order": "none"}, "notes_on_the_results": {"notes": ["The conductivity would be 6% higher without four-phonon scattering, and 17% lower in the relaxation-time approximation.", "Our own correction for the longest sound waves, which phono3py's mesh samples poorly, gives 4% of the conductivity.", "A separate calculation of its harmonic spectrum, by frozen waves, found no imaginary mode at its own wavevectors.", "The remaining notes are on the crystal's structure and ground state.", "At its size, the gap in r²SCAN+rVV10 is typically 20 to 40% too narrow, by our tests, and can be under half the real one."]}, "run_times": {"this_property": ["Drawing of randomly displaced supercells: 1 s on 4 vCPUs (Intel Xeon).", "r²SCAN+rVV10 single point, 94 runs: from 8 s (30 atoms, 12 k-points) to 19 s (30 atoms, 20 k-points) on 16 vCPUs (AMD EPYC), summing to 20 min.", "r²SCAN+rVV10 single point, 34 runs: from 12 s (18 atoms, 18 k-points) to 28 s (24 atoms, 15 k-points) on 4 vCPUs, summing to 11 min.", "r²SCAN DFPT permittivity and Born charges with their ground state (6 atoms, 300 k-points, 300-point k-mesh for the density and further k-points of its own for the field's response): 19 s on 16 vCPUs (AMD EPYC).", "phono3py and FourPhonon, phonon Boltzmann transport with three-phonon scattering and randomly sampled four-phonon processes, after a fit of force constants to given forces (6 atoms, 2,205 three-phonon q-points): 6.7 min on 16 vCPUs (AMD EPYC).", "Together these used 7.8 vCPU-hours."]}}